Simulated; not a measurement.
{"formula": "BaNiRhP2", "space_group": "I-4m2", "property": "optical response and colour of a metal", "method": {"name": "r²SCAN", "program": "dft", "known_error": "In our tests on 21 metals, its reflectance near 633 nm missed the measured one by 4 percentage points in the median, but by 19 to 28 in copper, TiN and AuAl₂, and in an earlier test by 38 in VN."}, "notes": ["The spectrum is that of independent particles, without local fields or spin–orbit coupling. The free electrons' damping isn't calculated, but taken as 0.1 eV. The transitions between bands are smeared by 0.1 eV, and their lifetimes, which would smooth peaks and dips, are left out.", "A reflectance is a flat surface's at normal incidence, and the colour is that of its mirror reflection in daylight. They and ε are means over polarisations. The film is free-standing and has that mean ε, and the sunlight is AM1.5G. The sphere is far smaller than the wavelength, and a value for a range is a mean over photon energy. The dip is the lowest clear local minimum from 390 to 750 nm, and its place is only rough.", "The lowest plasmon is taken as the first energy at which ε₁ rises through zero with an ε₂ under 2, or under 5 if that zero is sharp. The strongest peak of energy loss can lie far higher. Over 8 eV ε₁ often grazes zero, so the plasmon can be many eV wide, and another zero could have counted. Its energy hasn't been tested against measurement."], "values": {"unscreened_plasma_energy_of_free_electrons_eV": 4.56, "least_unscreened_plasma_energy_over_polarisations_eV": 3.0, "polarisation_of_plasmon_and_onset": "across c", "lowest_plasmon_eV": 13.29, "interband_onset_eV": null, "reflectance_percent": {"450 nm": 35, "550 nm": 31, "633 nm": 36, "650 nm": 39}, "permittivity_at_633_nm": {"ε1": -0.23, "ε2": 6.5}, "dip_in_reflectance": {"wavelength_nm": 500, "reflectance_percent": 29}, "interband_ε2": {"0.5 eV": 46, "0.75 eV": 22, "1 eV": 17, "1.25 eV": 13, "1.5 eV": 6.6, "2 eV": 6.2, "3 eV": 8.5, "5 eV": 6.8}, "plasmonic_quality_−ε1/ε2_at_633_nm": 0.04, "colour_CIELAB": {"L*": 63, "a*": 7, "b*": -3, "C*": 7}, "sunlight_absorbed_by_an_opaque_piece_percent": 48, "daylight_through_a_10_nm_film_percent": 51, "width_of_hyperbolic_range_eV": 0.0, "absorption_of_a_small_sphere_in_water_um2_per_um3": {"400 to 700 nm": 22, "700 to 1350 nm": 12}, "mean_interband_ε2_from_800_to_2500_nm": 19}, "structure": {"cell": {"a": 3.95, "c": 12.366}, "sites": [["Ba", "2a", 0, 0, 0], ["Ni", "2c", 0, 0.5, 0.25], ["Rh", "2d", 0, 0.5, 0.75], ["P", "4e", 0, 0, 0.3445]], "relaxed_in": "r²SCAN", "starting_structure": "a calculated one from the Open Quantum Materials Database"}, "ground_state": {"method": "r²SCAN", "program": "dft", "energy_above_hull_meV_per_atom": 40, "magnetic_order": "none"}, "notes_on_the_results": {"notes": ["The free electrons' plasma energy is 4.56 eV (5.2 across c and 3.0 along c). The plasmon is given for light polarised across c, where the crystal conducts best. That polarisation's ε₁ first rises through zero at 1.94 eV, but with an ε₂ of 7.1 that is too damped to count as a plasmon. The lowest zero that is sharp, or has little loss, is the plasmon at 13.29 eV.", "Up to 8 eV, the mean ε₂ of the transitions between bands has local peaks of 8.8 at 2.8 eV and 6.8 at 5.1 eV. For light polarised across c, the ε₂ of the transitions between bands is already over 1 at 0.3 eV, the lowest energy that is looked at, so no onset is given. A clear window, in which it stays under 1 just above the plasmon, is looked for only where the plasmon lies under 5 eV.", "At 633 nm, by axis, ε is 0.30 + 7.1i across c and −1.3 + 5.3i along c. Depending on the polarisation, it reflects 36% across c and 38% along c, a contrast of 3 points by the unrounded values.", "Between 0.5 and 5 eV, a small sphere of it in water absorbs with its most prominent peak at 1.91 eV, where its cross-section for each volume is 27 μm² per μm³ and ε is −1.5 + 5.8i for the polarisation that absorbs most. By 5 eV that cross-section has risen further, to 51. The sphere's plasmon needs ε₁ near −3.5 and a small ε₂.", "From 3.13 eV to 4.10 eV, ε₁ is negative for one polarisation and positive for another, and that is the widest of several such stretches. But to count as hyperbolic it has to be larger in size than ε₂ in both, and no such range is 0.05 eV wide. Within that stretch it comes nearest at 3.72 eV, where ε is −0.75 + 7.5i across c and 5.5 + 3.1i along c."]}, "run_times": {"this_property": ["r²SCAN single point with independent-particle optics (5 atoms, 800 k-points, 400-point k-mesh for the optics, 74 bands, k·p interpolation between the k-points): 48 s on 4 vCPUs (AMD EPYC)."]}}